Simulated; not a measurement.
{"formula": "CuRhO2", "space_group": "R-3m", "property": "Seebeck coefficient against doping and temperature", "of": {"carriers": "electrons"}, "method": {"name": "Boltzmann equation at a constant relaxation time, on r²SCAN's bands with spin–orbit coupling", "program": "The DFT code and BoltzTraP2 26.3.1"}, "notes": ["BoltzTraP2 interpolated the bands from 386 k-points that symmetry leaves distinct, and misses further points near the edges by about 1 meV.", "Each mass is that of one parabolic band with as many electrons and the same conductivity or Seebeck coefficient. Those are of the electrons alone, and count the undoped crystal's own among them.", "The values without an axis are for grains of all orientations side by side.", "While one sign of carrier conducts, the coefficient depends on how the relaxation time changes with energy, and not on its length. The second set of values has scattering in proportion to the density of states, which in doped crystals missed measurements by more, nearly always falling short, and sometimes had the wrong sign.", "Doping only moves the Fermi level in the static crystal's bands, which is crude at 10²¹ per cm³. Phonon drag and polarons are left out, and whether the crystal can be so doped or so heated isn't calculated.", "The remaining notes are on the crystal's structure and ground state.", "r²SCAN puts Cu's and Ag's filled d levels too high, so such a compound's gap is typically 0.8 to 1.5 eV too narrow, and can close."], "caution": "Some of these results are doubtful; see the notes after them.", "structure": {"cell": {"a": 3.085, "c": 17.024}, "sites": [["Cu", "3a", 0, 0, 0], ["Rh", "3b", 0, 0, 0.5], ["O", "6c", 0, 0, 0.1072]], "relaxed_in": "r²SCAN", "starting_structure": "a measured one from the Crystallography Open Database"}, "values": {"net_doping_per_cm3": [1e+18, 1e+19, 1e+20, 1e+21], "seebeck_coefficient_microvolt_per_K": {"300 K": [-586, -389, -200, -62], "600 K": [-677, -480, -285, -115], "900 K": [-489, -523, -337, -156]}, "seebeck_coefficient_with_scattering_by_density_of_states_microvolt_per_K": {"300 K": [-535, -339, -156, -37], "600 K": [-626, -428, -235, -74], "900 K": [-568, -475, -284, -106]}, "seebeck_coefficient_by_axis_microvolt_per_K": {"a": {"300 K": [-587, -390, -200, -63], "600 K": [-678, -481, -286, -116], "900 K": [-434, -521, -338, -156]}, "c": {"300 K": [-586, -388, -199, -61], "600 K": [-676, -478, -283, -113], "900 K": [-602, -527, -335, -154]}}, "conductivity_over_relaxation_time_1e18_per_ohm_m_s": {"300 K": [0.047, 0.47, 4.6, 43], "600 K": [0.045, 0.45, 4.5, 42], "900 K": [0.1, 0.44, 4.3, 40]}, "conductivity_over_relaxation_time_by_axis_1e18_per_ohm_m_s": {"a": {"300 K": [0.045, 0.45, 4.5, 42], "600 K": [0.043, 0.43, 4.3, 41], "900 K": [0.1, 0.43, 4.1, 39]}, "c": {"300 K": [0.051, 0.5, 5.0, 46], "600 K": [0.048, 0.48, 4.8, 44], "900 K": [0.1, 0.46, 4.5, 42]}}, "undoped_seebeck_coefficient_microvolt_per_K": {"600 K": -548, "900 K": -390}, "undoped_seebeck_coefficient_with_scattering_by_density_of_states_microvolt_per_K": {"600 K": -816, "900 K": -558}, "undoped_seebeck_coefficient_by_axis_microvolt_per_K": {"a": {"600 K": -431, "900 K": -308}, "c": {"600 K": -812, "900 K": -578}}, "undoped_conductivity_over_relaxation_time_1e18_per_ohm_m_s": {"600 K": 0.002, "900 K": 0.083}, "undoped_conductivity_over_relaxation_time_by_axis_1e18_per_ohm_m_s": {"a": {"600 K": 0.002, "900 K": 0.086}, "c": {"600 K": 0.0018, "900 K": 0.076}}, "undoped_carriers_of_each_sign_per_cm3": {"600 K": 3.5e+16, "900 K": 1.5e+18}, "fermi_level_above_the_conduction_band_bottom_eV": {"300 K": [-0.11, -0.05, 0.02, 0.17], "600 K": [-0.28, -0.16, -0.03, 0.15], "900 K": [-0.41, -0.29, -0.1, 0.13]}, "conductivity_mass_in_electron_masses": {"300 K": [0.6, 0.6, 0.61, 0.65], "600 K": [0.63, 0.63, 0.63, 0.67], "900 K": [0.66, 0.66, 0.66, 0.7]}, "seebeck_mass_in_electron_masses": {"300 K": [2.1, 2.1, 2.1, 2.1], "600 K": [2.1, 2.1, 2.1, 2.1], "900 K": [2.1, 2.1, 2.1, 2.1]}, "highest_power_factor_over_relaxation_time_1e10_W_per_m_K2_s": {"300 K": 21, "600 K": 56, "900 K": 98}, "doping_at_that_power_factor_per_cm3": {"300 K": 3e+20, "600 K": 7e+20, "900 K": 1e+21}, "seebeck_coefficient_at_that_power_factor_microvolt_per_K": {"300 K": -132, "600 K": -136, "900 K": -156}, "gap_of_these_bands_eV": 1.0}, "ground_state": {"method": "r²SCAN", "program": "dft", "energy_above_hull_meV_per_atom": 0, "magnetic_order": "none"}, "notes_on_the_results": {"notes": ["The undoped crystal's own electrons and holes change the coefficient by 10 μV/K or more up to 10¹⁹ per cm³ at 900 K, and the second set's often at heavier doping and lower temperature too. Those values hang on the gap, and on giving electrons and holes the same relaxation time. r²SCAN usually makes a gap too narrow. HSE06 gives these bands a gap of 2.26 eV.", "The bands have a gap of 1.00 eV, against a gap of 0.99 eV without spin–orbit coupling.", "Within 0.3 eV of their bottom, the conduction bands have minima at a point near k = (0, 0.33, 0.94) (6 valleys). Here k is in the reciprocal axes of the conventional cell. Valleys with a barrier of under 15 meV between them count as one.", "The undoped values hang on the gap, and the coefficient above all on the assumption that electrons and holes have the same relaxation time. At 600 K they hold only for a perfect crystal, since a real one's defects can outnumber so few carriers. At 600 K the coefficient can be tens of μV/K off, since the sums count no state over 18 kT from the Fermi level. At 300 K the gap is too wide for the sums to give them.", "The highest power factor is sought among the dopings of 10¹⁷ to 10²¹ per cm³ that give the coefficient the carriers' own sign, and leave the Fermi level within 0.5 eV of the gap. At 900 K it is still rising at one of those limits."], "on_the_method": {"known_error": "In our only tests with gaps over 1 eV in r²SCAN, on three oxides and TiCoSb, whose gaps reach 2.2 eV, it fell short of all 14 measured coefficients, typically by a third."}}, "run_times": {"this_property": ["r²SCAN+SOC single point with band energies, 2 runs (4 atoms, 256 k-points): 8 s (bands at 93 k-points) and 17 s (bands at 98 k-points) on 4 vCPUs (AMD EPYC).", "r²SCAN+SOC single point with band energies (4 atoms, 256 k-points, bands at 235 k-points): 9 s on 16 vCPUs (AMD EPYC).", "BoltzTraP2, band interpolation and Boltzmann transport (4 atoms, 5 bands, 386 irreducible k-points): 10 s on 4 vCPUs (AMD EPYC).", "BoltzTraP2, band interpolation and search for valleys (4 atoms, 5 bands, 386 irreducible k-points): 7 s on 4 vCPUs (AMD EPYC).", "Together these used 5.2 vCPU-minutes."]}}